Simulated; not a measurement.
{"formula": "MgTi2Se4", "space_group": "C2/m", "property": "band gap", "method": {"name": "HSE06, without phonons or spin–orbit coupling", "program": "dft", "known_error": "In our tests on 44 magnetic insulators of 3d metals, HSE06 missed the measured gap, mostly an edge of absorption, by 0.7 eV on average, and was usually too wide."}, "notes": ["The least direct gap is taken within one spin.", "HSE06's band edges were sought on its k-mesh, at points where the ground state's bands lie at or near their edges, and where its own levels pointed to a narrower gap. So a place that symmetry doesn't fix is usually taken from those bands, and is only rough.", "HSE06 can hold up moments and open a false gap in a compound that is really a metal, as many with one d electron or a mixed valence are.", "Coordinates of k are in the reciprocal axes of the conventional cell.", "The remaining notes are on the crystal's structure and ground state.", "Without a U, r²SCAN can turn an insulating sulfide or selenide with moments into a metal, as r²SCAN did GaV₄S₈ in our tests, though most such metals had no gap in HSE06 either.", "r²SCAN can give a metal moments that are too large, or that the real one lacks, and can choose the wrong order."], "caution": "Some of these results are doubtful; see the notes after them.", "structure": {"cell": {"a": 13.949, "b": 3.668, "c": 6.39, "beta": 115.27}, "sites": [["Mg", "2a", 0, 0, 0], ["Ti", "4i", 0.2563, 0, 0.294], ["Se", "4i", 0.1193, 0, 0.4615], ["Se", "4i", 0.3596, 0, 0.0169]], "relaxed_in": "r²SCAN", "starting_structure": "a calculated one from the Alexandria database"}, "values": {"band_gap_eV": 0.79, "gap_type": "indirect", "valence_top_at": "near k = (0.56, 0.04, 0.27)", "conduction_bottom_at": "Γ", "least_direct_gap_eV": 0.96, "least_direct_gap_at": "near k = (1.04, 0, −0.2)", "sizes_of_the_largest_moments_within_atomic_spheres_μB": {"Ti": 0.83}}, "ground_state": {"method": "r²SCAN", "program": "dft", "energy_above_hull_meV_per_atom": 12, "band_gap_eV": 0.0, "magnetic_order": "ferromagnetic"}, "notes_on_the_results": {"notes": ["Both edges belong to the majority spin.", "HSE06's state is the lower of two that were found with the d or f orbitals filled differently, by 12 meV per atom.", "The structure was relaxed as a metal's, since r²SCAN leaves it no gap."]}, "run_times": {"this_property": ["HSE06 single point with band energies, 5 runs (7 atoms, 135 k-points, spin-polarised): from 60 s (bands at 10 k-points) to 2.0 min (bands at 15 k-points) on 16 vCPUs (AMD EPYC), summing to 8.4 min.", "PBEsol+U single point, 2 runs (7 atoms, 16 k-points, spin-polarised): 7 s each on 4 vCPUs (AMD EPYC).", "PBEsol+U search for the lowest filling of the orbitals (7 atoms, 16 k-points, spin-polarised, light settings): 77 s on 4 vCPUs (AMD EPYC).", "Together these used 2.3 vCPU-hours."]}}